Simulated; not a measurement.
{"formula": "Y3ONSe2", "space_group": "C2/m", "property": "phonon spectrum", "method": {"name": "harmonic phonons by finite displacements in r²SCAN", "program": "The DFT code for the forces and phonopy 4.13 for the interpolation, with our own scripts for the force constants and sums", "known_error": "In our tests of r²SCAN on insulators without moments, the highest optical frequency at Γ, without any longitudinal shift, was typically 1.3% from the measured one (91 crystals) and the entropy at 298 K 1.2% (62), with nine in ten within about 6 and 4%, but one soft polar mode was 30% too low."}, "notes": ["The force constants are from frozen waves at 6 distinct wavevectors, on a superlattice that is at least 7 Å across.", "The LO–TO splitting is from Born charges and ε∞ found by perturbation theory with r²SCAN.", "The optical frequencies at Γ are without the shift of the longitudinal modes.", "On a superlattice under 10 Å across the displacements may be off by 5% or more, since it has few of the long waves on which they rest.", "The sums over the modes are given whether or not the crystal survives to each temperature, and leave out anharmonicity and thermal expansion.", "An instability between the calculated wavevectors could be missed, as could a weak one to a uniform strain.", "The Debye temperature is that of a Debye spectrum with the same mean frequency, and can lie far from the usual one, which rests on the sound waves.", "The dispersion's lines are in the reciprocal axes of the conventional cell, and run from Γ up to the wave that doubles the primitive cell. A point with * is interpolated, which is least sure for the lowest branches, and can make a real mode imaginary. At ζ = 0 the longitudinal modes have their shift for that direction. On a superlattice under 10 Å across, a low mode with * can be off by half or more, as one was in our test of HfVGe.", "Wavevectors q are in the reciprocal axes of the conventional cell.", "The remaining notes are on the crystal's structure and ground state.", "The gap in r²SCAN is typically 20 to 30% too narrow, by our tests."], "values": {"has_imaginary_modes": false, "highest_frequency_cm-1": 673, "optical_frequencies_at_gamma_cm-1": [63, 73, 86, 92, 92, 101, 105, 126, 128, 134, 137, 145, 146, 154, 163, 169, 174, 174, 177, 178, 181, 186, 204, 219, 236, 247, 259, 327, 359, 369, 392, 423, 427, 430, 430, 475, 525, 610, 613], "highest_longitudinal_frequency_at_gamma_cm-1": 672, "frequencies_at_zone_boundary_cm-1": {"q = (0, 0, 1/2)": [29, 51, 54, 55, 76, 83, 88, 94, 98, 99, 110, 126, 138, 142, 142, 146, 147, 161, 168, 171, 174, 178, 183, 185, 191, 214, 229, 242, 255, 256, 327, 359, 365, 392, 425, 427, 430, 450, 528, 528, 610, 617], "q = (1, 0, 0)": [54, 62, 62, 64, 79, 82, 95, 98, 105, 112, 113, 125, 132, 141, 142, 142, 154, 154, 156, 173, 175, 180, 182, 185, 189, 208, 219, 243, 250, 256, 329, 363, 367, 402, 418, 426, 427, 437, 522, 529, 627, 661], "q = (1, 0, 1/2)": [61, 66, 69, 69, 78, 80, 81, 85, 103, 108, 124, 129, 134, 137, 139, 147, 156, 161, 162, 170, 174, 176, 177, 178, 202, 204, 210, 243, 245, 264, 329, 362, 363, 402, 426, 427, 427, 450, 514, 525, 614, 661], "q = (1/2, 1/2, 0)": [61, 82, 91, 95, 96, 116, 119, 126, 134, 140, 142, 149, 153, 154, 158, 159, 162, 168, 174, 178, 180, 181, 188, 190, 218, 220, 231, 234, 239, 251, 330, 360, 378, 383, 402, 417, 418, 446, 520, 533, 598, 607], "q = (1/2, 1/2, 1/2)": [62, 81, 93, 94, 108, 110, 118, 130, 132, 139, 140, 146, 153, 155, 156, 163, 163, 170, 175, 177, 180, 180, 189, 190, 207, 216, 230, 237, 239, 259, 329, 364, 376, 382, 402, 414, 420, 445, 520, 533, 600, 605]}, "dispersion_cm-1": {"(ζ, 0, 0)": {"ζ = 0": [0, 0, 0, 70, 73, 86, 92, 92, 101, 105, 126, 128, 134, 137, 145, 149, 155, 163, 169, 174, 174, 177, 181, 182, 202, 204, 233, 236, 247, 259, 327, 359, 370, 392, 423, 427, 430, 440, 521, 525, 610, 668], "ζ = 1/2*": [28, 34, 54, 77, 80, 82, 93, 93, 101, 104, 110, 132, 135, 142, 144, 145, 152, 160, 163, 174, 175, 179, 179, 184, 194, 208, 225, 238, 251, 257, 328, 361, 368, 397, 421, 426, 428, 439, 520, 529, 618, 665], "ζ = 1": [54, 62, 62, 64, 79, 82, 95, 98, 105, 112, 113, 125, 132, 141, 142, 142, 154, 154, 156, 173, 175, 180, 182, 185, 189, 208, 219, 243, 250, 256, 329, 363, 367, 402, 418, 426, 427, 437, 522, 529, 627, 661]}, "(0, ζ, 0)": {"ζ = 0": [0, 0, 0, 63, 73, 86, 92, 92, 101, 110, 126, 128, 134, 137, 145, 146, 155, 163, 169, 174, 177, 178, 181, 186, 200, 204, 219, 236, 247, 259, 327, 369, 392, 421, 423, 430, 430, 475, 481, 525, 610, 613], "ζ = 1/2*": [62, 81, 90, 95, 99, 115, 119, 127, 131, 139, 145, 150, 151, 156, 158, 159, 163, 167, 173, 179, 179, 181, 188, 190, 215, 221, 231, 233, 244, 247, 330, 360, 379, 381, 401, 417, 418, 447, 520, 533, 598, 607], "ζ = 1": [54, 62, 62, 64, 79, 82, 95, 98, 105, 112, 113, 125, 132, 141, 142, 142, 154, 154, 156, 173, 175, 180, 182, 185, 189, 208, 219, 243, 250, 256, 329, 363, 367, 402, 418, 426, 427, 437, 522, 529, 627, 661]}, "(0, 0, ζ)": {"ζ = 0": [0, 0, 0, 65, 73, 86, 92, 92, 101, 105, 126, 134, 134, 137, 145, 147, 155, 163, 172, 174, 174, 177, 181, 184, 186, 204, 236, 238, 247, 265, 327, 359, 371, 392, 423, 427, 430, 451, 525, 530, 610, 617], "ζ = 1/4*": [19, 28, 45, 59, 77, 78, 88, 92, 99, 108, 125, 126, 137, 138, 139, 149, 151, 163, 166, 174, 175, 178, 182, 184, 188, 211, 232, 239, 250, 262, 327, 359, 368, 392, 424, 427, 430, 451, 527, 529, 610, 617], "ζ = 1/2": [29, 51, 54, 55, 76, 83, 88, 94, 98, 99, 110, 126, 138, 142, 142, 146, 147, 161, 168, 171, 174, 178, 183, 185, 191, 214, 229, 242, 255, 256, 327, 359, 365, 392, 425, 427, 430, 450, 528, 528, 610, 617]}}, "density_of_states": {"bin_width_cm-1": 40, "percent_of_modes": [0, 6, 14, 17, 20, 10, 4, 0, 4, 6, 6, 3, 3, 2, 1, 4, 0]}, "mean_frequency_cm-1": 238, "mean_frequency_by_element_cm-1": {"Y": 172, "O": 399, "N": 473, "Se": 139}, "debye_temperature_of_the_mean_frequency_K": 457, "widest_gap_cm-1": 61, "branch_groups": [{"branches": 30, "range_cm-1": [0, 266], "kinetic_energy_percent": {"Y": 58, "Se": 40}}, {"branches": 1, "range_cm-1": [327, 349], "kinetic_energy_percent": {"O": 73, "N": 17}}, {"branches": 9, "range_cm-1": [355, 542], "kinetic_energy_percent": {"O": 53, "N": 41}}, {"branches": 2, "range_cm-1": [597, 673], "kinetic_energy_percent": {"N": 87}}], "zero_point_energy_meV_per_atom": 44.3, "vibrational_free_energy_meV_per_atom": {"50 K": 44, "100 K": 41, "200 K": 26, "298 K": 2, "600 K": -114, "1000 K": -325}, "vibrational_entropy_J_per_K_mol_atoms": {"50 K": 2.4, "100 K": 8.6, "200 K": 19.8, "298 K": 28.0, "600 K": 44.2, "1000 K": 56.6}, "isochoric_heat_capacity_J_per_K_mol_atoms": {"50 K": 5.5, "100 K": 12.6, "200 K": 19.2, "298 K": 21.8, "600 K": 24.0, "1000 K": 24.6}, "isochoric_specific_heat_at_298_K_J_per_g_K": 0.336, "mean_on_site_force_constant_N_per_m": {"Y": 186, "O": 158, "N": 198, "Se": 102}, "rms_displacement_along_one_axis_at_298_K_Å": {"Y": 0.073, "O": 0.079, "N": 0.079, "Se": 0.09}, "rms_displacement_along_one_axis_at_0_K_Å": {"Y": 0.037, "O": 0.055, "N": 0.055, "Se": 0.042}, "rms_displacement_by_axis_at_298_K_Å": {"Y": {"a": 0.075, "b": 0.07, "c": 0.075}, "O": {"a": 0.077, "b": 0.078, "c": 0.081}, "N": {"a": 0.075, "b": 0.076, "c": 0.084}, "Se": {"a": 0.106, "b": 0.078, "c": 0.088}}}, "structure": {"cell": {"a": 15.497, "b": 3.902, "c": 9.721, "beta": 98.17}, "sites": [["Y", "4i", 0.0478, 0, 0.2573], ["Y", "4i", 0.1939, 0, 0.6751], ["Y", "4i", 0.393, 0, 0.0564], ["O", "4i", 0.4622, 0, 0.8627], ["N", "4i", 0.0948, 0, 0.8103], ["Se", "4i", 0.2145, 0, 0.1495], ["Se", "4i", 0.3695, 0, 0.5301]], "relaxed_in": "r²SCAN", "starting_structure": "a calculated one, made by putting other elements into a structure from the Materials Project or the Crystallography Open Database and relaxing it with the learned potential PET-OMat"}, "ground_state": {"method": "r²SCAN", "program": "dft", "energy_above_hull_meV_per_atom": 2, "magnetic_order": "none"}, "notes_on_the_results": {"notes": ["The zone's boundary is listed only where a wave doubles the cell. The softest mode there has 67% of its kinetic energy on Y and 25% on Se, and moves the atoms mostly along a."]}, "run_times": {"this_property": ["r²SCAN single point (14 atoms, 80 k-points): 21 s on 4 vCPUs (AMD EPYC).", "r²SCAN single point, 117 runs: from 9 s (14 atoms, 80 k-points) to 34 s (28 atoms, 40 k-points) on 16 vCPUs (AMD EPYC), summing to 39 min.", "r²SCAN DFPT permittivity and Born charges with their ground state (14 atoms, 60 k-points, further k-points of its own for the field's response): 42 s on 16 vCPUs (AMD EPYC).", "phonopy, phonon spectrum and thermal properties from given force constants (14 atoms): 5 s on 4 vCPUs (AMD EPYC).", "phonopy, phonon density of states from given force constants (14 atoms): 3 s on 4 vCPUs (AMD EPYC).", "phonopy, phonon dispersion from given force constants (14 atoms): 2 s on 4 vCPUs (AMD EPYC).", "Together these used 11 vCPU-hours."]}}